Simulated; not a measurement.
{"formula": "Ba2RhTeO6", "space_group": "R-3m", "property": "Bader charges", "method": {"name": "r²SCAN, with Bader's analysis of the density", "program": "our DFT code", "known_error": "In our tests on over 100 crystals, our DFT code's and VASP's mean charges of an element differed by 0.01 e in the median, and by about 0.3 e at most, in perchlorates, where our DFT code's match a calculation with all the electrons."}, "notes": ["Sites are numbered by element in the order of the structure's list, and are given only where an element's atoms differ by 0.05 e or more.", "A Bader charge is not an oxidation state: in a salt it's usually smaller, and in an alloy it also counts how the atoms share the space.", "Our own script averages the atoms' charges, and gives any maximum of the density on a bond between two like atoms of a non-metal or metalloid to those atoms.", "The values leave out spin–orbit coupling."], "caution": "The crystal's structure or ground state is in some doubt; see the notes after the results.", "values": {"mean_charges_e": {"Ba": 1.63, "Rh": 1.2, "Te": 2.96, "O": -1.24}, "charges_of_unlike_sites_e": {"Te1": 2.66, "Te2": 3.27}, "mean_basin_volumes_Å3": {"Ba": 23.3, "Rh": 12.2, "Te": 9.8, "O": 13.3}}, "structure": {"cell": {"a": 5.84, "c": 30.12}, "sites": [["Ba", "6c", 0, 0, 0.1207], ["Ba", "6c", 0, 0, 0.2915], ["Rh", "6c", 0, 0, 0.411], ["Te", "3a", 0, 0, 0], ["Te", "3b", 0, 0, 0.5], ["O", "18h", 0.152, 0.848, 0.4604], ["O", "18h", 0.1667, 0.8333, 0.0398]], "relaxed_in": "r²SCAN", "starting_structure": "a calculated one from the Alexandria database"}, "ground_state": {"method": "r²SCAN", "program": "our DFT code", "energy_above_hull_meV_per_atom": 87, "magnetic_order": "none"}, "notes_on_the_results": {"notes": ["The remaining notes are on the crystal's structure and ground state.", "In our tests on compounds of Rh, Ir, Pd, Pt or Au with oxygen or a halogen, so narrow a gap in r²SCAN was typically 45 to 65% narrower than HSE06's, which may itself be too wide."]}, "run_times": {"this_property": ["Our DFT code, r²SCAN single point with Bader charges (20 atoms, 196 k-points): 43 s on 4 vCPUs (Intel Xeon)."]}}